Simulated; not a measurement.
{"formula": "Sc2CuIn8", "space_group": "P4/mmm", "property": "electric field gradients and quadrupole couplings", "method": {"name": "r²SCAN", "program": "dft", "known_error": "In our tests on 74 crystals, 83 quadrupole couplings of various elements lay typically 10% from the measured ones, and within 25% four times in five, though small ones can be far off."}, "notes": ["The gradients are for atoms at rest. Vzz is the tensor's principal value of largest size. A coupling is the size of eQVzz/h, for the isotope's tabulated quadrupole moment Q (Stone, IAEA, INDC(NDS)-0833, 2021). A site's number counts its element's sites in the structure's order.", "Spin–orbit coupling is left out, which can move the gradients at and beside In. In our tests it moved some heavy elements' by next to nothing, and Bi's in Bi₂Se₃ by over half."], "caution": "Some of these results are doubtful; see the notes after them.", "values": {"sites": {"Sc": {"Vzz_1e21_V_per_m2": -0.23, "asymmetry": 0.0, "isotope": "45Sc", "quadrupole_coupling_size_MHz": 1.22, "highest_NQR_line_MHz": 0.262}, "Cu": {"Vzz_1e21_V_per_m2": 0.87, "asymmetry": 0.0, "Vzz_axis": "along c", "isotope": "63Cu", "quadrupole_coupling_size_MHz": 4.6, "highest_NQR_line_MHz": 2.3}, "In1": {"Vzz_1e21_V_per_m2": 12.6, "asymmetry": 0.09, "isotope": "115In", "quadrupole_coupling_size_MHz": 235, "highest_NQR_line_MHz": 39.2}, "In2": {"Vzz_1e21_V_per_m2": 9.2, "asymmetry": 0.0, "isotope": "115In", "quadrupole_coupling_size_MHz": 172, "highest_NQR_line_MHz": 28.6}, "In3": {"Vzz_1e21_V_per_m2": 12.0, "asymmetry": 0.16, "isotope": "115In", "quadrupole_coupling_size_MHz": 224, "highest_NQR_line_MHz": 37.2}}}, "structure": {"cell": {"a": 4.561, "c": 11.764}, "sites": [["Sc", "2g", 0, 0, 0.3151], ["Cu", "1a", 0, 0, 0], ["In", "2e", 0, 0.5, 0.5], ["In", "2h", 0.5, 0.5, 0.3098], ["In", "4i", 0, 0.5, 0.1281]], "relaxed_in": "r²SCAN", "starting_structure": "a calculated one from the Alexandria database"}, "ground_state": {"method": "r²SCAN", "program": "dft", "energy_above_hull_meV_per_atom": 25, "magnetic_order": "none"}, "notes_on_the_results": {"notes": ["By Löwdin's projections, Cu's d orbitals hold 9.73 electrons, and dxy + dx²−y² − (dxz + dyz)/2 − dz² is −0.01, with z along the axis of Vzz. These counts move charge from anions to cations, so they compare only between sites with like neighbours, and to about 0.03 electron. A positive imbalance makes Vzz more positive, but uneven p orbitals, which aren't counted, often outweigh it.", "At Sc, In1, In2 and In3, a coarser mesh of k-points may change the gradient by up to a quarter, or by 0.04 × 10²¹ V/m² where it is small."]}, "run_times": {"this_property": ["r²SCAN single point with electric field gradients (11 atoms, 768 k-points): 10 s on 16 vCPUs (AMD EPYC).", "r²SCAN single point with electric field gradients (11 atoms, 384 k-points): 27 s on 4 vCPUs (AMD EPYC).", "r²SCAN single point (11 atoms, 384 k-points): 20 s on 4 vCPUs (AMD EPYC).", "Together these used 5.8 vCPU-minutes."]}}